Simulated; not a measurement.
{"series": "Ions by the loss of NtBu from M(NtBu)Cl2, in the gas", "what_changes": "the central atom, M", "about": "These values are gathered from the members' own records, and the series may have further members that aren't given here. A pair of members is compared in the methods that have both. The methods disagree on it if two put it in opposite orders, each by more than any stated margin, and it's otherwise too close to tell if one is within that margin. Signs are counted likewise. A percentage is null where the mean size is within the margin. Agreement between methods doesn't show that they're right.", "quantities": [{"quantity": "the threshold at 0 K of dissociative attachment, with the electron on what is lost, in eV", "methods_and_checks": ["A threshold is the least energy that an electron has to bring for the parts at rest, with no barrier or resonance calculated, and a negative one means that the step gives out energy. Single points in PySCF, in a triple-zeta basis with diffuse functions (quadruple zeta for CCSD(T)), on ωB97X-D3(BJ) structures, with a shared spin–orbit shift and, unless the value is vertical, zero-point energy. A member may never have been made. Each ion has the lowest form that any start reached. Other isomers weren't searched for, and may lie lower. Thresholds of attachment aren't checked against measurements."], "members": [{"member": "e⁻ + Nb(NtBu)Cl2 → NbCl2 + NtBu⁻", "ωB97M-V": 4.98, "PBE0-D3(BJ)": 5.01, "r²SCAN-D4": 5.0, "B2GP-PLYP-D3(BJ)": 5.5}, {"member": "e⁻ + Mo(NtBu)Cl2 → MoCl2 + NtBu⁻", "ωB97M-V": 4.51, "PBE0-D3(BJ)": 4.58, "r²SCAN-D4": 4.57, "B2GP-PLYP-D3(BJ)": 5.05}], "agreement": {"margin": 0.05, "all methods": {"on_each_member's_sign": {"agree": 2, "disagree": 0}, "on_each_pair's_order": {"agree": 1, "disagree": 0}}, "PBE0-D3(BJ) against ωB97M-V": {"on_each_member's_sign": {"agree": 2, "disagree": 0}, "on_each_pair's_order": {"agree": 1, "disagree": 0}, "mean_difference": 0.05, "mean_absolute_difference_as_percent_of_the_mean_size": 1.1, "mean_absolute_difference_in_changes_between_members_as_percent_of_their_mean_size": 8.5}, "r²SCAN-D4 against ωB97M-V": {"on_each_member's_sign": {"agree": 2, "disagree": 0}, "on_each_pair's_order": {"agree": 1, "disagree": 0}, "mean_difference": 0.04, "mean_absolute_difference_as_percent_of_the_mean_size": 0.8, "mean_absolute_difference_in_changes_between_members_as_percent_of_their_mean_size": 8.5}, "B2GP-PLYP-D3(BJ) against ωB97M-V": {"on_each_member's_sign": {"agree": 2, "disagree": 0}, "on_each_pair's_order": {"agree": 1, "disagree": 0}, "mean_difference": 0.53, "mean_absolute_difference_as_percent_of_the_mean_size": 11.2, "mean_absolute_difference_in_changes_between_members_as_percent_of_their_mean_size": 4.3}}}, {"quantity": "the threshold at 0 K of dissociative ionisation, in eV", "methods_and_checks": ["A threshold is the least energy that an electron has to bring for the parts at rest, with no barrier or resonance calculated, and a negative one means that the step gives out energy. Single points in PySCF, in a triple-zeta basis with diffuse functions (quadruple zeta for CCSD(T)), on ωB97X-D3(BJ) structures, with a shared spin–orbit shift and, unless the value is vertical, zero-point energy. A member may never have been made. Each ion has the lowest form that any start reached. Other isomers weren't searched for, and may lie lower. The check that follows covers only the members that are marked as within it. On 16 measured thresholds of dissociative ionisation (of halomethanes, three hydrides and three carbonyls), ωB97M-V is off by a mean of 0.25 eV (2.1%), which passes the limit of 3% that was set beforehand, as do its trends."], "members": [{"member": "e⁻ + Nb(NtBu)Cl2 → NbCl2⁺ + NtBu + 2 e⁻", "ωB97M-V": 13.28, "PBE0-D3(BJ)": 13.26, "r²SCAN-D4": 13.29, "B2GP-PLYP-D3(BJ)": 13.77}, {"member": "e⁻ + Mo(NtBu)Cl2 → MoCl2⁺ + NtBu + 2 e⁻", "ωB97M-V": 13.48, "PBE0-D3(BJ)": 13.42, "r²SCAN-D4": 13.38, "B2GP-PLYP-D3(BJ)": 13.85}], "agreement": {"margin": 0.05, "all methods": {"on_each_member's_sign": {"agree": 2, "disagree": 0}, "on_each_pair's_order": {"agree": 1, "disagree": 0}}, "PBE0-D3(BJ) against ωB97M-V": {"on_each_member's_sign": {"agree": 2, "disagree": 0}, "on_each_pair's_order": {"agree": 1, "disagree": 0}, "mean_difference": -0.04, "mean_absolute_difference_as_percent_of_the_mean_size": 0.3, "mean_absolute_difference_in_changes_between_members_as_percent_of_their_mean_size": 20.0}, "r²SCAN-D4 against ωB97M-V": {"on_each_member's_sign": {"agree": 2, "disagree": 0}, "on_each_pair's_order": {"agree": 1, "disagree": 0}, "mean_difference": -0.045, "mean_absolute_difference_as_percent_of_the_mean_size": 0.4, "mean_absolute_difference_in_changes_between_members_as_percent_of_their_mean_size": 55.0}, "B2GP-PLYP-D3(BJ) against ωB97M-V": {"on_each_member's_sign": {"agree": 2, "disagree": 0}, "on_each_pair's_order": {"agree": 1, "disagree": 0}, "mean_difference": 0.43, "mean_absolute_difference_as_percent_of_the_mean_size": 3.2, "mean_absolute_difference_in_changes_between_members_as_percent_of_their_mean_size": 60.0}}}, {"quantity": "the threshold at 0 K of dissociative attachment, with the electron on what remains, in eV", "methods_and_checks": ["A threshold is the least energy that an electron has to bring for the parts at rest, with no barrier or resonance calculated, and a negative one means that the step gives out energy. Single points in PySCF, in a triple-zeta basis with diffuse functions (quadruple zeta for CCSD(T)), on ωB97X-D3(BJ) structures, with a shared spin–orbit shift and, unless the value is vertical, zero-point energy. A member may never have been made. Each ion has the lowest form that any start reached. Other isomers weren't searched for, and may lie lower. Thresholds of attachment aren't checked against measurements."], "members": [{"member": "e⁻ + Nb(NtBu)Cl2 → NbCl2⁻ + NtBu", "note": "The methods disagree on the spin of NbCl2⁻: the quintet is lower in PBE0-D3(BJ) and r²SCAN-D4, by up to 0.48 eV. The relaxed NbCl2⁻ is taken as the triplet in every method. The methods disagree on the spin of NbCl2⁻: the singlet is lower in r²SCAN-D4, by up to 0.03 eV. The relaxed NbCl2⁻ is taken as the triplet in every method. Its own record has more doubts.", "ωB97M-V": 3.79, "PBE0-D3(BJ)": 4.13, "r²SCAN-D4": 4.36, "B2GP-PLYP-D3(BJ)": 4.44}, {"member": "e⁻ + Mo(NtBu)Cl2 → MoCl2⁻ + NtBu", "ωB97M-V": 2.43, "PBE0-D3(BJ)": 2.4, "r²SCAN-D4": 2.52, "B2GP-PLYP-D3(BJ)": 2.93}], "agreement": {"margin": 0.05, "all methods": {"on_each_member's_sign": {"agree": 2, "disagree": 0}, "on_each_pair's_order": {"agree": 1, "disagree": 0}}, "PBE0-D3(BJ) against ωB97M-V": {"on_each_member's_sign": {"agree": 2, "disagree": 0}, "on_each_pair's_order": {"agree": 1, "disagree": 0}, "mean_difference": 0.155, "mean_absolute_difference_as_percent_of_the_mean_size": 5.9, "mean_absolute_difference_in_changes_between_members_as_percent_of_their_mean_size": 27.2}, "r²SCAN-D4 against ωB97M-V": {"on_each_member's_sign": {"agree": 2, "disagree": 0}, "on_each_pair's_order": {"agree": 1, "disagree": 0}, "mean_difference": 0.33, "mean_absolute_difference_as_percent_of_the_mean_size": 10.6, "mean_absolute_difference_in_changes_between_members_as_percent_of_their_mean_size": 35.3}, "B2GP-PLYP-D3(BJ) against ωB97M-V": {"on_each_member's_sign": {"agree": 2, "disagree": 0}, "on_each_pair's_order": {"agree": 1, "disagree": 0}, "mean_difference": 0.575, "mean_absolute_difference_as_percent_of_the_mean_size": 18.5, "mean_absolute_difference_in_changes_between_members_as_percent_of_their_mean_size": 11.0}}}]}